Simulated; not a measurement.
{"formula": "Y5Ge3", "space_group": "P6_3/mcm", "property": "dilute substitutional solute", "of": {"solute": "As"}, "method": {"name": "r²SCAN supercell, relaxed in a fixed cell and corrected for its strain", "program": "dft", "known_error": "In pure non-magnetic metals, plain r²SCAN missed 22 measured heats of solution by 0.13 eV on average and up to 0.5, 32 changes of volume by 0.6 Å³ and up to 3.8, with transition metals' the worst, and 18 bindings with a vacancy by 0.07 eV and up to 0.2, and all three heats at saturation were 0.3 to 0.7 eV too high; no compound was checked."}, "notes": ["One atom of As took the place of one of Ge or Y in a supercell of 48 atoms that repeats every 10.7 Å, and the atoms were relaxed in the fixed cell. Each of three unlike sites was calculated.", "An element's sites are numbered in the order in which the structure lists them."], "caution": "Some of these results are doubtful; see the notes after them.", "structure": {"cell": {"a": 8.497, "c": 6.441}, "sites": [["Y", "4d", "1/3", "2/3", 0], ["Y", "6g", 0.2429, 0, 0.25], ["Ge", "6g", 0.607, 0, 0.25]], "relaxed_in": "r²SCAN", "starting_structure": "a calculated one from the Materials Project"}, "values": {"replaces": "Ge", "heat_of_solution_from_its_element_eV": -3.41, "chemical_potential_of_the_replaced_atom_for_that_heat_from_its_element_eV": -2.47, "heat_of_solution_at_saturation_eV": 0.22, "change_of_volume_Å3_per_solute_atom": -2.6}, "ground_state": {"method": "r²SCAN", "program": "dft", "energy_above_hull_meV_per_atom": 0, "magnetic_order": "none"}, "notes_on_the_results": {"notes": ["Its heat of solution on Ge is −3.41 eV, counted from black As (space group Cmce, not its usual form), so dissolving it gives off heat. That is for the growth of the host that favours the solute most, with a chemical potential, counted from the element at 0 K, of −2.47 eV for Ge, in equilibrium with elemental Y. The heat would be 0.43 eV on Y2 and 1.10 eV on Y1, in the growth that favours each. So those differences needn't be site preferences. The As prefers the site of Ge to that of Y2 by 4.16 eV where the host is grown poorest in Ge, and the site of Ge to that of Y2 by 3.29 eV where it is poorest in Y. At saturation the heat on Ge is 0.22 eV, with chemical potentials, counted from the elements at 0 K, of −3.63 eV for As and −2.47 eV for Ge, in equilibrium with elemental Y and solid YAs from the Materials Project. The higher the heat at saturation, the less dissolves.", "With the As on Ge, relaxing moves the nearest atoms: 9 Y by 0.01 Å outwards on average. The As ends 0.02 Å off the site, and as nearest neighbours has 9 Y at 2.92 to 3.48 Å. By the cell's stress and the host's bulk modulus, each atom of As would shrink the crystal by 2.6 Å³, or 10% of a mean atom's volume. This state has no moments, and no run started with one on the solute.", "On Y2 the As would change the volume by +8.1 Å³, ends 2.25 Å off the site, and has 5 Y at 2.75 to 2.95 Å. On Y1 it would change the volume by −2.2 Å³, ends 0.83 Å off the site, and has 2 Ge at 2.62 Å and 4 Y at 3.01 to 3.09 Å.", "No site between the atoms was calculated. Each cell was relaxed again after the As had been pushed 0.3 Å off its place, so that no symmetry could hold it. That lowered the cell's energy by 0.20 eV for the lone As on Y1, and the results above are for that form. A lower form may still have been missed. Zero-point motion and the entropy of vibrations are left out."]}, "run_times": {"this_property": ["Choice of a supercell: 2 s on 16 vCPUs (Intel Xeon).", "r²SCAN single point, 7 runs: from 41 s to 3.1 min (both of those: 48 atoms, 112 k-points) on 16 vCPUs (AMD EPYC), summing to 10 min.", "r²SCAN relaxation in a fixed cell, 10 runs (48 atoms, 3×3×3 k-mesh): from 31 s (4 steps) to 3.3 min (17 steps) on 16 vCPUs (AMD EPYC), summing to 14 min.", "Together these used 6.5 vCPU-hours.", "Its runs, timed or not, include those on the perfect crystal, but not any shared ones behind its elements' energies and its competing phases."]}}